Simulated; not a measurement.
{"material": "amorphous SiO₂/largely crystalline HfO₂ with an oxide layer of 50% Al and 50% Y", "family": "dipole layers between amorphous silica and largely crystalline hafnia", "design": {"dopant": "Y", "codopant": "Al", "share": 50}, "added_cations_1e14_per_cm2": {"Al": 3.63, "Y": 3.63}, "method": "Learned potentials made this structure. NEP89 quenched the two films, and PET-MAD relaxed them, and then, with every mass set to 25 u, melted the middle of the stack at 5000 K, held it at 3200 K for 4.5 ps, cooled it to 1400 K in 9 ps and then to 100 K, and relaxed it. r²SCAN at 500 eV (PAW, Γ point, dipole correction) then relaxed it for up to 12 steps, towards 0.12 eV/Å. Atoms tagged 0 stayed where the potentials put them, and those tagged 2 moved as one body. The undoped stacks' and crystalline oxides' values were calculated beforehand in the DFT code, with the same PAW files. A threshold shift is the vacuum step of a blank, which is the same stack with a layer of HfO₂, less this stack's.", "check_against_measurements": "This method missed its check: for six elements, differences between mean shifts were 0.32 V off, where 0.25 was allowed and predicting no change gives 0.44. That supports a large change's direction, and not its size. The other quantities are unchecked. Measured with Al alone, in other stacks: +40 mV for each 10¹⁴/cm² (Suarez-Segovia et al., IEEE Electron Device Letters), and +0.12 V for 0.56 nm of its oxide (Zheng et al., IEEE Transactions on Electron Devices, 2022). Measured with Y alone, in other stacks: −0.14 V for 0.1 nm of its oxide, and −0.22 V for 0.7 nm (Zheng et al., IEEE Transactions on Electron Devices, 2022).", "limits": "There is no silicon channel, gate metal or fixed charge, and the layer was put at the interface by hand. The potentials have no explicit long-range electrostatics. PET-MAD's energies favour large dipoles more than r²SCAN's do, so it probably exaggerates differences between layers. The slab's free faces can set its gap. The melt's height is fixed by an assumed volume for each oxide, which the added thickness mostly repeats.", "note": "This is one small glass. Its step scatters from glass to glass by 0.6 to 1.2 V, depending on the layer, so only the mean of many is a prediction. A state's shares are as the DFT code divides it among the atoms, and another division would give other shares.", "zero_of_the_shifts": "The blank only adds HfO₂ to HfO₂, which should shift nothing, yet its vacuum step lies 0.26 ± 0.05 V from that of the stack with no layer, for an unknown cause. So the zero of these shifts is unsure by about that much, and those from the blank were mostly more negative than the measured ones. This layer's mean shift is negative from the blank and positive from the stack with no layer, so the calculation doesn't show which way it moves a threshold.", "threshold_shift_of_all_cells_V": {"mean": -0.181, "standard_error": 0.07, "cells": 128, "mean_from_the_stack_with_no_layer": 0.084}, "r2SCAN": {"vacuum_step_hafnia_less_silica_eV": -1.071, "slab_gap_eV": 4.195, "highest_filled_state_shares": {"Si": 0.0, "O": 0.94, "Hf": 0.02, "Y": 0.03, "Al": 0.01}, "lowest_empty_state_shares": {"Si": 0.0, "O": 0.4, "Hf": 0.6, "Y": 0.0, "Al": 0.0}, "threshold_shift_V": -0.782, "largest_force_left_eV_per_angstrom": 0.105, "dopants": {"Al": {"effective_coordination_number": 4.23, "oxygen_bond_angstrom": 1.791, "share_of_its_oxygens_on_Si": 0.2, "share_of_its_oxygens_on_Hf": 0.73}, "Y": {"effective_coordination_number": 5.15, "oxygen_bond_angstrom": 2.284, "share_of_its_oxygens_on_Si": 0.22, "share_of_its_oxygens_on_Hf": 0.78}}, "Si_O_Si_bridges": 44, "oxygens_on_one_Si": 8, "O_O_bonds": 0}, "structure_from_the_learned_potentials": {"cell_angstrom": [10.5, 10.5, 29.0], "elements": "Si Si Si O O O O O Si O O O O O O O O O Si O Si O O O Si O O O O O Si O Si O O Si Si O Si Si Si O O O Si O O O Si O O Si O Si Si O O O O O O O O Si O O O Si Si O Si Si Hf O O Hf Hf O Hf O O O O O O Hf O Hf O Hf Hf O O Hf Hf O O O O Hf O O Hf O O O O Hf Hf Hf O Hf O O O O O Hf O O O O O Hf O Hf Hf O Hf O O O Hf O Hf O O O O O Hf O O O O O Y O O Y O O Y Al Al O O Al Al O O O O Y", "tags": "10100011001001011011010010101011010110001111011001101101000110010101100012212221222112122222121212221112112111221111212111212122111122222121112111111111111111111111", "positions_angstrom": [[4.562, 8.564, 11.437], [5.356, 6.507, 5.995], [5.59, 1.522, 9.345], [4.18, 5.397, 5.834], [1.628, 4.806, 5.762], [1.114, 8.47, 7.929], [3.845, 5.105, 10.563], [9.245, 3.634, 15.656], [8.049, 5.33, 6.206], [6.78, 2.412, 8.659], [7.824, 0.549, 12.346], [6.089, 2.103, 6.143], [2.906, 4.525, 8.058], [9.316, 1.135, 14.34], [0.042, 10.028, 6.13], [8.211, 2.853, 11.118], [4.617, 5.165, 13.305], [6.75, 5.894, 5.401], [2.863, 5.585, 9.328], [3.767, 9.981, 11.202], [1.043, 8.726, 6.336], [5.299, 8.157, 10.009], [2.514, 9.02, 5.777], [9.442, 9.755, 8.463], [0.427, 1.592, 9.675], [4.476, 9.098, 7.681], [1.797, 9.119, 12.937], [7.927, 3.803, 6.715], [9.708, 9.321, 12.971], [8.487, 1.21, 6.912], [9.401, 3.874, 10.693], [1.883, 1.14, 10.221], [0.017, 8.71, 9.086], [10.106, 4.691, 11.909], [3.513, 2.834, 6.121], [8.621, 10.391, 13.561], [8.084, 1.22, 10.909], [0.571, 7.324, 5.676], [4.574, 1.642, 6.494], [4.758, 7.742, 8.515], [9.95, 2.219, 15.353], [9.606, 0.878, 10.391], [4.515, 1.88, 10.509], [2.89, 1.75, 12.549], [0.358, 5.767, 6.115], [0.165, 3.146, 9.982], [0.611, 9.131, 10.549], [5.62, 6.753, 7.577], [9.351, 6.058, 8.641], [1.414, 5.777, 10.118], [8.802, 4.947, 9.66], [4.083, 9.208, 6.1], [3.622, 7.298, 11.849], [0.859, 5.709, 11.669], [9.804, 0.37, 7.334], [9.642, 7.402, 9.443], [4.896, 7.964, 5.376], [0.142, 5.61, 7.736], [4.504, 1.344, 8.099], [6.75, 0.617, 10.138], [2.118, 5.275, 12.588], [0.369, 1.413, 8.039], [4.37, 0.25, 5.676], [3.668, 5.669, 12.133], [9.456, 5.36, 5.38], [0.251, 7.113, 12.195], [3.315, 7.041, 8.681], [0.492, 8.714, 12.13], [3.249, 1.044, 11.132], [8.207, 6.273, 7.527], [3.06, 4.377, 6.435], [7.349, 2.369, 7.123], [9.973, 7.431, 18.092], [9.973, 5.248, 23.568], [6.476, 8.055, 23.624], [8.222, 10.088, 19.426], [1.226, 9.206, 23.193], [9.975, 10.498, 23.569], [8.223, 3.955, 23.197], [7.776, 0.639, 17.848], [1.225, 7.736, 21.802], [1.223, 5.212, 21.61], [2.973, 5.248, 23.564], [1.784, 0.669, 17.872], [4.809, 8.858, 17.84], [2.975, 1.372, 22.094], [1.599, 0.123, 15.152], [8.226, 9.205, 23.197], [6.471, 2.805, 23.625], [6.474, 1.369, 22.099], [1.224, 3.956, 23.192], [8.222, 2.484, 21.811], [6.364, 3.815, 19.531], [2.975, 6.622, 22.094], [8.264, 4.825, 19.549], [4.733, 10.461, 21.611], [6.48, 1.074, 20.022], [2.975, 8.058, 23.619], [4.73, 5.212, 21.612], [4.725, 3.956, 23.194], [3.237, 3.825, 19.224], [3.008, 6.224, 19.985], [1.31, 10.098, 19.575], [8.225, 7.735, 21.808], [6.487, 9.038, 19.656], [8.095, 5.784, 17.751], [8.224, 5.209, 21.614], [6.397, 7.632, 18.109], [5.466, 9.157, 14.68], [3.004, 2.241, 18.034], [4.727, 7.736, 21.806], [9.972, 1.37, 22.097], [2.924, 9.013, 19.516], [10.074, 3.823, 19.843], [8.452, 3.24, 18.096], [6.505, 6.387, 19.909], [8.224, 10.46, 21.614], [6.597, 2.163, 18.24], [6.474, 5.246, 23.571], [10.01, 1.115, 19.728], [4.924, 6.112, 17.766], [1.176, 6.135, 18.006], [1.223, 10.461, 21.61], [2.704, 1.778, 14.508], [9.978, 8.057, 23.62], [4.687, 10.161, 19.455], [4.728, 9.206, 23.195], [1.222, 2.485, 21.803], [1.354, 4.873, 19.527], [4.755, 1.208, 18.022], [8.249, 8.453, 17.771], [9.842, 6.344, 19.871], [6.476, 6.62, 22.098], [4.725, 2.486, 21.805], [9.974, 6.621, 22.096], [6.475, 10.496, 23.573], [2.976, 10.498, 23.563], [7.212, 5.417, 15.188], [2.972, 2.808, 23.618], [2.889, 5.723, 15.966], [4.787, 5.154, 19.547], [2.969, 1.122, 19.974], [9.975, 2.808, 23.622], [0.868, 8.852, 17.33], [6.245, 7.782, 15.921], [6.251, 3.484, 16.676], [0.96, 4.93, 16.055], [5.507, 8.712, 12.77], [0.92, 2.746, 14.83], [8.217, 7.265, 15.123], [4.048, 0.16, 14.437], [10.05, 9.024, 19.544], [4.936, 5.004, 15.492], [0.751, 10.474, 16.666], [10.046, 2.49, 18.545], [7.601, 9.534, 14.494], [3.435, 2.805, 16.045], [2.656, 9.427, 14.37], [7.822, 4.364, 16.502], [1.078, 3.366, 17.905], [10.118, 1.36, 16.759], [10.04, 6.703, 16.066], [3.619, 8.303, 15.254], [3.053, 7.496, 17.381]]}, "structure_after_r2SCAN": {"cell_angstrom": [10.5, 10.5, 29.0], "elements": "Si Si Si O O O O O Si O O O O O O O O O Si O Si O O O Si O O O O O Si O Si O O Si Si O Si Si Si O O O Si O O O Si O O Si O Si Si O O O O O O O O Si O O O Si Si O Si Si Hf O O Hf Hf O Hf O O O O O O Hf O Hf O Hf Hf O O Hf Hf O O O O Hf O O Hf O O O O Hf Hf Hf O Hf O O O O O Hf O O O O O Hf O Hf Hf O Hf O O O Hf O Hf O O O O O Hf O O O O O Y O O Y O O Y Al Al O O Al Al O O O O Y", "tags": "10100011001001011011010010101011010110001111011001101101000110010101100012212221222112122222121212221112112111221111212111212122111122222121112111111111111111111111", "positions_angstrom": [[4.786, 8.539, 11.437], [5.356, 6.507, 5.995], [5.668, 1.438, 9.297], [4.18, 5.397, 5.834], [1.628, 4.806, 5.762], [1.114, 8.47, 7.929], [3.816, 5.068, 10.501], [9.775, 3.815, 15.182], [8.049, 5.33, 6.206], [6.78, 2.412, 8.659], [7.901, 0.537, 12.263], [6.089, 2.103, 6.143], [2.906, 4.525, 8.058], [9.689, 1.315, 13.947], [0.042, 10.028, 6.13], [8.299, 2.804, 11.019], [4.758, 4.926, 13.039], [6.75, 5.894, 5.401], [2.848, 5.591, 9.302], [3.872, 9.901, 11.18], [1.043, 8.726, 6.336], [5.407, 8.131, 9.957], [2.514, 9.02, 5.777], [9.442, 9.755, 8.463], [0.532, 1.554, 9.654], [4.476, 9.098, 7.681], [1.922, 8.962, 12.832], [7.927, 3.803, 6.715], [9.801, 9.322, 12.933], [8.487, 1.21, 6.912], [9.507, 3.826, 10.672], [2.005, 0.997, 10.026], [0.017, 8.71, 9.086], [10.198, 4.633, 11.908], [3.513, 2.834, 6.121], [8.812, 10.536, 13.472], [8.179, 1.174, 10.821], [0.571, 7.324, 5.676], [4.574, 1.642, 6.494], [4.758, 7.742, 8.515], [10.437, 2.385, 14.914], [9.731, 0.836, 10.386], [4.658, 1.783, 10.487], [2.912, 1.77, 12.27], [0.358, 5.767, 6.115], [0.306, 3.107, 10.007], [0.66, 9.085, 10.524], [5.62, 6.753, 7.577], [9.351, 6.058, 8.641], [1.417, 5.816, 10.121], [8.895, 4.912, 9.658], [4.083, 9.208, 6.1], [3.861, 7.261, 11.857], [0.889, 5.717, 11.667], [9.804, 0.37, 7.334], [9.625, 7.409, 9.435], [4.896, 7.964, 5.376], [0.142, 5.61, 7.736], [4.504, 1.344, 8.099], [6.887, 0.526, 10.004], [2.178, 5.402, 12.616], [0.369, 1.413, 8.039], [4.37, 0.25, 5.676], [3.759, 5.642, 12.051], [9.456, 5.36, 5.38], [0.17, 7.087, 12.193], [3.315, 7.041, 8.681], [0.569, 8.678, 12.094], [3.345, 0.946, 10.974], [8.207, 6.273, 7.527], [3.06, 4.377, 6.435], [7.349, 2.369, 7.123], [10.447, 7.553, 17.504], [10.502, 5.339, 22.994], [7.005, 8.146, 23.049], [8.704, 10.168, 18.865], [1.755, 9.297, 22.618], [10.504, 10.589, 22.995], [8.752, 4.046, 22.623], [8.292, 0.744, 17.297], [1.754, 7.827, 21.228], [1.752, 5.302, 21.036], [3.502, 5.339, 22.989], [2.275, 0.803, 17.352], [5.497, 9.131, 17.009], [3.504, 1.463, 21.519], [1.961, 0.315, 14.684], [8.756, 9.296, 22.622], [7.0, 2.896, 23.05], [7.003, 1.46, 21.525], [1.753, 4.047, 22.618], [8.751, 2.575, 21.236], [6.859, 3.903, 18.982], [3.504, 6.713, 21.52], [8.761, 4.929, 18.99], [5.262, 10.552, 21.037], [7.013, 1.155, 19.446], [3.504, 8.149, 23.045], [5.259, 5.303, 21.038], [5.254, 4.047, 22.62], [3.722, 3.938, 18.779], [3.505, 6.365, 19.391], [1.819, 10.174, 19.011], [8.754, 7.826, 21.234], [6.932, 9.11, 19.086], [8.512, 5.906, 17.185], [8.753, 5.3, 21.039], [6.938, 7.683, 17.557], [5.788, 9.238, 14.726], [3.485, 2.383, 17.57], [5.256, 7.827, 21.231], [10.501, 1.461, 21.522], [3.505, 9.129, 18.812], [10.575, 3.928, 19.328], [8.967, 3.36, 17.581], [7.038, 6.47, 19.36], [8.753, 10.55, 21.04], [7.125, 2.286, 17.67], [7.003, 5.337, 22.997], [10.558, 1.211, 19.179], [5.394, 6.255, 17.297], [1.623, 6.261, 17.417], [1.752, 10.552, 21.036], [3.192, 1.913, 14.185], [10.507, 8.148, 23.046], [5.235, 10.308, 18.846], [5.257, 9.297, 22.62], [1.751, 2.576, 21.228], [1.822, 4.998, 18.952], [5.272, 1.372, 17.477], [8.726, 8.584, 17.278], [10.339, 6.441, 19.28], [7.005, 6.71, 21.523], [5.254, 2.577, 21.23], [10.503, 6.712, 21.521], [7.004, 10.587, 22.998], [3.505, 10.589, 22.988], [7.77, 5.444, 14.504], [3.502, 2.899, 23.044], [3.409, 5.852, 15.524], [5.291, 5.228, 19.016], [3.512, 1.192, 19.426], [10.504, 2.898, 23.047], [1.306, 9.006, 16.826], [6.672, 7.561, 15.383], [6.781, 3.634, 16.146], [1.485, 5.118, 15.402], [5.773, 8.751, 12.705], [1.403, 2.894, 14.421], [8.669, 7.321, 14.378], [4.41, 0.272, 14.118], [10.558, 9.118, 19.026], [5.475, 5.176, 15.071], [1.182, 10.632, 16.197], [10.561, 2.608, 18.022], [7.856, 9.776, 14.513], [3.938, 2.998, 15.674], [3.006, 9.557, 14.009], [8.328, 4.524, 15.918], [1.591, 3.49, 17.412], [10.588, 1.536, 16.323], [10.44, 6.855, 15.482], [3.891, 8.434, 14.96], [3.513, 7.564, 16.975]]}, "run_times": ["melt and quench of 2 cells with the learned potential PET-MAD, 64 runs (164 atoms): 1,967 to 5,320 s each on 4 vCPUs (AMD EPYC, Intel Xeon).", "r²SCAN relaxation, 128 runs (164 atoms): 101 to 835 s each on 16 vCPUs (AMD EPYC, Intel Xeon).", "HSE06 single point, 4 runs (164 atoms): 487 to 615 s each on 16 vCPUs (AMD EPYC)."]}